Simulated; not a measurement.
{"formula": "Mo2N", "space_group": "I4_1/amd", "property": "dilute substitutional solute", "of": {"solute": "B", "on_the_site_of": "N"}, "method": {"name": "r²SCAN supercell, relaxed in a fixed cell and corrected for its strain", "program": "dft", "known_error": "In pure non-magnetic metals, plain r²SCAN missed 22 measured heats of solution by 0.13 eV on average and up to 0.5, 32 changes of volume by 0.6 Å³ and up to 3.8, with transition metals' the worst, and 18 bindings with a vacancy by 0.07 eV and up to 0.2, and all three heats at saturation were 0.3 to 0.7 eV too high; no compound was checked."}, "notes": ["One atom of B took the place of one of N in a supercell of 72 atoms that repeats every 9.9 Å, and the atoms were relaxed in the fixed cell.", "No site between the atoms was calculated. Each relaxation kept its starting symmetry, so a lower form with less would have been missed. Zero-point motion and the entropy of vibrations are left out.", "The remaining notes are on the crystal's structure and ground state.", "A real form can lie above another if it is made at high pressure or temperature. DFT can also misrank two forms, as r²SCAN puts rutile above anatase, and hcp Co above bcc."], "caution": "The crystal's structure or ground state is in some doubt; see the notes after the results.", "structure": {"origin_choice": 2, "cell": {"a": 4.256, "c": 7.922}, "sites": [["Mo", "8e", 0, 0.25, 0.1386], ["N", "4a", 0, 0.75, 0.125]], "relaxed_in": "r²SCAN", "starting_structure": "a measured one from the Crystallography Open Database"}, "values": {"replaces": "N", "heat_of_solution_from_its_element_eV": -0.48, "chemical_potential_of_the_replaced_atom_for_that_heat_from_its_element_eV": -1.09, "heat_of_solution_at_saturation_eV": 1.19, "change_of_volume_Å3_per_solute_atom": 2.3}, "ground_state": {"method": "r²SCAN", "program": "dft", "energy_above_hull_meV_per_atom": 44, "magnetic_order": "none"}, "notes_on_the_results": {"notes": ["Its heat of solution on N is −0.48 eV, counted from α-rhombohedral B (space group R-3m), so dissolving it gives off heat. That is for the growth of the host that favours the solute most, with a chemical potential, counted from the element at 0 K, of −1.09 eV for N, in equilibrium with elemental Mo. At saturation the heat on N is 1.19 eV, with chemical potentials, counted from the elements at 0 K, of −1.67 eV for B and −1.09 eV for N, in equilibrium with elemental Mo and solid BN from the Materials Project. The higher that is, the less dissolves there. The other elements' sites weren't calculated, and may be cheaper. The host lies 44 meV per atom above its competing phases, which set the chemical potentials. Its own atoms' are on average that much higher, and one element's may be several times that, which would shift the heats.", "Relaxing moves the nearest atoms: 6 Mo by 0.02 Å outwards on average. By the cell's stress and the host's bulk modulus, each atom of B would swell the crystal by 2.3 Å³, or 19% of a mean atom's volume. No moment was put on the solute.", "The remaining notes are on the crystal's structure and ground state.", "Another structure of this formula, one built by analogy with a form of Tc₂N, in space group P6_3/mmc, lies 25 meV per atom below the crystal."]}, "run_times": {"this_property": ["Choice of a supercell: 2 s on 16 vCPUs (Intel Xeon).", "r²SCAN single point, 6 runs: from 18 s (6 atoms, 2,160 k-points) to 5.4 min (72 atoms, 180 k-points) on 16 vCPUs (AMD EPYC), summing to 14 min.", "r²SCAN relaxation in a fixed cell, 2 runs (72 atoms, 3×3×3 k-mesh): 2.7 min (7 steps) and 3.2 min (9 steps) on 16 vCPUs (AMD EPYC).", "Together these used 5.3 vCPU-hours.", "Its runs, timed or not, include those on the perfect crystal, but not any shared ones behind its elements' energies and its competing phases."]}}